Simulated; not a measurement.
{"reaction": "AlBr3 + HF → AlFBr2 + HBr", "what": "Exchange of Br in aluminium tribromide with HF, in the gas", "about": "Each species is calculated as one uncharged molecule in vacuum, in its lowest form found, whatever its form in a real solid, liquid or vapour. Molecules are chosen to fill series, and some have never been made.", "series": ["Exchange of Br in MBr3 with HF, in the gas", "Exchange of X in AlX3 with HF, in the gas", "Exchange of Br in AlBr3 with a co-reactant, in the gas"], "method": {"program": "The DFT code, in Gaussian basis sets, with all electrons and scalar relativity (X2C).", "structures": "Shapes, conformers and spins were searched with the learned potential OrbMol-v2. The lowest few of each spin were then relaxed in PBE0-D3(BJ), which also gave the harmonic vibrations. That used x2c-TZVPPall on C and H, and the energies' basis on other atoms.", "energies": "Single points on those structures, each with a search for lower electronic states, in x2c-TZVPPall (quadruple zeta from K on) with added diffuse functions, and with no counterpoise correction. Open shells are unrestricted, and so is a singlet where that lowers it. Each species has the spin that is lowest in ωB97M-V, which is the main method. ωB97M(2) is a double hybrid.", "CCSD(T)": "On restricted Hartree–Fock orbitals, in x2c-TZVPPall, plus MP2's change on going to x2c-QZVPPall with added diffuse functions. Hf to Hg instead have cc-pwCVTZ-PP and cc-pwCVQZ-PP, with core potentials. The valence is correlated, with any shells just under it, and the rest is frozen. It isn't extrapolated to a complete basis.", "thermal_terms": "An ideal gas at 1 bar, of rigid rotors with PBE0-D3(BJ)'s unscaled harmonic vibrations. The entropy of modes under about 100 cm⁻¹ is damped by Grimme's formula. Only one conformer counts, so entropies and free energies of floppy molecules are rough. All the methods share these terms, and the spin–orbit shift.", "charges_and_bond_orders": "Intrinsic charges and spin populations come from the DFT code's own form of intrinsic atomic orbitals, and bond orders are Wiberg–Mayer indices in similar orbitals.", "spin_orbit_coupling": "Only degenerate radicals' first-order lowering is counted, from their PBE0 orbitals, or for a free atom from the DFT code's built-in PBE atom."}, "check_against_measurements": "On 30 measured exchange enthalpies (nearly all the mean, per ligand, of replacing all of a centre's halides, methyls or hydrides with HF or water), ωB97M-V is off by a mean of 5 kJ/mol (11%), and passes the marks that were set beforehand. Its changes between like molecules are 19% off, and 58 of the 58 clear ones have the right sign. The other methods' mean errors are PBE0-D3(BJ) 15% on 32, r²SCAN-D4 10% on 32, ωB97M(2) 9.7%, CCSD(T) 7.6%. Cases that the two ωB97M functionals were probably fitted to don't count for those.", "check_of_the_search": "Of 139 random reactions that were searched again, with 2.5 times the effort and other random starts, 0 of 263 species and 2 of 32 saddles came out over 4 kJ/mol lower. The largest fall in a barrier was 41 kJ/mol (13%). The reaction enthalpies moved by a mean of 0.1 kJ/mol (0.04%). That leaves out 1 whose repeat hadn't ended.", "products_less_reactants": {"enthalpy_at_298_K_kJ_per_mol": {"ωB97M-V": -24.4, "PBE0-D3(BJ)": -14.9, "r²SCAN-D4": -25.7, "ωB97M(2)": -21.5, "CCSD(T)": -25.1}, "agreement": "The 5 values agree on its sign. They span 11 kJ/mol, or 45% of ωB97M-V's.", "its_parts_kJ_per_mol": {"ωB97M-V electronic energy": -17.7, "spin–orbit shift": 0.0, "PBE0-D3(BJ) zero-point energy": -5.3, "heating to 298 K": -1.4}, "PBE0-D3(BJ)_entropy_at_298_K_J_per_mol_K": 13, "ωB97M-V_Gibbs_energy_at_1_bar_kJ_per_mol": {"298 K": -28, "500 K": -31, "700 K": -35}, "D3(BJ)_dispersion's_part_of_PBE0's_value_kJ_per_mol": 4.2}, "barrier": {"path": "One step, in the reactant's spin, in which one molecule of the co-reactant binds to the centre, and passes a hydrogen to the leaving ligand's donor atom. No other mechanism was searched, and one may be faster. Any complex of the two reactants isn't calculated here. Where a Lewis acid meets a base such as NH3 or H2O, the barrier from their complex can be higher by 100 kJ/mol or more.", "search": "It's the lowest found in 16 tries with the learned potential OrbMol-v2, refined in PBE0-D3(BJ). It was followed downhill to both sides in PBE0-D3(BJ) too.", "check_against_measurements": "This kind of step is unchecked, as the check had no such case. A check on 9 measured activation energies (of β-hydride elimination from alkyls of B, Al and Ga, and of the decay of SiH4, Si2H6 and GeH4) missed its marks, as only 5 gave a saddle in PBE0. With ωB97M-V added for such saddles, 9 of the same cases give one, and ωB97M-V is off by a mean of 10 kJ/mol (6.3%), and most on Si2H6, whose saddle lies under its products. Its changes between like molecules are 83% off, and too few are clear for a verdict.", "notes": ["The saddle lies below the separate reactants, which first bind to each other.", "In enthalpy the saddle lies below the separate products, so parting those takes more than this barrier."], "from_the_separate_reactants_to_the_saddle_without_tunnelling": {"enthalpy_at_298_K_kJ_per_mol": {"ωB97M-V": -35.8, "PBE0-D3(BJ)": -38.8, "r²SCAN-D4": -51.6, "ωB97M(2)": -30.1, "CCSD(T)": -31.5}, "agreement": "The 5 values agree on its sign. They span 22 kJ/mol, or 60% of ωB97M-V's.", "its_parts_kJ_per_mol": {"ωB97M-V electronic energy": -25.8, "spin–orbit shift": 0.0, "PBE0-D3(BJ) zero-point energy": -4.9, "heating to 298 K": -5.1}, "PBE0-D3(BJ)_entropy_at_298_K_J_per_mol_K": -135, "ωB97M-V_Gibbs_energy_at_1_bar_kJ_per_mol": {"298 K": 4, "500 K": 33, "700 K": 61}, "D3(BJ)_dispersion's_part_of_PBE0's_value_kJ_per_mol": -5.2}, "saddle_in_PBE0-D3(BJ)": {"imaginary_wavenumber_cm⁻¹": 562, "breaking": [{"bond": "F–H", "length_Å": 1.299, "order": 0.26}, {"bond": "Al–Br", "length_Å": 2.5, "order": 0.51}], "forming": [{"bond": "Br–H", "length_Å": 1.605, "order": 0.61}, {"bond": "Al–F", "length_Å": 1.763, "order": 0.41}], "moving_hydrogen's_intrinsic_charge_e": 0.31, "centre's_intrinsic_charge_e": 0.97, "atoms_Å": "Al 0.000 0.000 0.000; Br 1.076 -1.442 -1.736; Br 0.797 2.081 -0.077; Br -0.221 -1.096 1.930; F -1.329 -0.283 -1.122; H -0.460 -0.982 -1.787"}}, "rates": {"method": "Transition-state theory for this one path, with no tunnelling or recrossing, for a free precursor molecule in 100 Pa of the co-reactant. It's capped where the step or its reverse would outrun the collisions of hard spheres 5 Å across. Where the two bind by over about 90 kJ/mol, most of the precursor can be held as their complex, and reacts more slowly than this. It's the forward rate alone, in the high-pressure limit, so a small molecule at a reactor's pressure can be far slower, and a surface far faster. The rates aren't checked against measurements, and an error of 10 kJ/mol changes one 8-fold at 300 °C. The methods share their entropies, whose error can be tenfold too, and isn't in the spread.", "200 °C": {"log10_of_the_rate_per_s": {"ωB97M-V": 6.8, "PBE0-D3(BJ)": 6.9, "r²SCAN-D4": 6.9, "ωB97M(2)": 6.2, "CCSD(T)": 6.3}, "spread_across_methods_in_powers_of_ten": 0.8, "at the cap that the reactants' meeting sets": ["PBE0-D3(BJ)", "r²SCAN-D4"], "in_ωB97M-V": {"set_by": "the saddle", "ΔH_kJ_per_mol": -36, "log10_of_the_prefactor_of_exp(−ΔH/RT)_per_s": 2.8}}, "300 °C": {"log10_of_the_rate_per_s": {"ωB97M-V": 6.2, "PBE0-D3(BJ)": 6.4, "r²SCAN-D4": 6.9, "ωB97M(2)": 5.6, "CCSD(T)": 5.8}, "spread_across_methods_in_powers_of_ten": 1.3, "at the cap that the reactants' meeting sets": ["r²SCAN-D4"], "in_ωB97M-V": {"set_by": "the saddle", "ΔH_kJ_per_mol": -36, "log10_of_the_prefactor_of_exp(−ΔH/RT)_per_s": 2.9}}, "400 °C": {"log10_of_the_rate_per_s": {"ωB97M-V": 5.7, "PBE0-D3(BJ)": 6.0, "r²SCAN-D4": 6.9, "ωB97M(2)": 5.3, "CCSD(T)": 5.4}, "spread_across_methods_in_powers_of_ten": 1.6, "at the cap that the reactants' meeting sets": ["r²SCAN-D4"], "in_ωB97M-V": {"set_by": "the saddle", "ΔH_kJ_per_mol": -36, "log10_of_the_prefactor_of_exp(−ΔH/RT)_per_s": 2.9}}}, "species": [{"species": "AlBr3", "name": "aluminium tribromide", "formula": "AlBr3", "spin": "singlet", "starts_relaxed": {"by the learned potential": 16, "by DFT, until clearly higher": 3}, "in_PBE0-D3(BJ)": {"bonds_to_the_centre": [{"ligand": "Br", "count": 3, "distances_Å": {"Al–Br": 2.225}, "bond_order": 1.03, "relaxed_force_constant_N_per_m": 229, "ligand's_intrinsic_charge_e": -0.27}], "angles_degrees": {"Br–Al–Br": [120]}, "centre's_charge_e": {"intrinsic": 0.82, "Bader": 2.31}, "dipole_moment_D": 0.0, "highest_filled_level_eV": -8.61, "orbital_gap_eV": 6.89, "zero_point_energy_kJ_per_mol": 9.5, "entropy_at_298_K_J_per_mol_K": 345, "strongest_harmonic_infrared_bands_[cm⁻¹,km/mol]": [[170, 15], [507, 283]], "atoms_Å": "Al 0.000 0.000 0.000; Br 0.593 -1.362 -1.656; Br -0.031 2.201 -0.326; Br -0.561 -0.838 1.983"}}, {"species": "HF", "name": "hydrogen fluoride", "formula": "HF", "smiles": "F", "spin": "singlet"}, {"species": "AlFBr2", "name": "dibromofluoroaluminium", "formula": "AlBr2F", "spin": "singlet", "starts_relaxed": {"by the learned potential": 16, "by DFT, until clearly higher": 3}, "in_PBE0-D3(BJ)": {"bonds_to_the_centre": [{"ligand": "F", "count": 1, "distances_Å": {"Al–F": 1.635}, "bond_order": 0.64, "relaxed_force_constant_N_per_m": 485, "ligand's_intrinsic_charge_e": -0.6}, {"ligand": "Br", "count": 2, "distances_Å": {"Al–Br": 2.218}, "bond_order": 1.05, "relaxed_force_constant_N_per_m": 236, "ligand's_intrinsic_charge_e": -0.28}], "angles_degrees": {"Br–Al–Br": [122], "Br–Al–F": [119]}, "centre's_charge_e": {"intrinsic": 1.16, "Bader": 2.41}, "dipole_moment_D": 0.71, "highest_filled_level_eV": -8.88, "orbital_gap_eV": 7.2, "zero_point_energy_kJ_per_mol": 13.1, "entropy_at_298_K_J_per_mol_K": 333, "strongest_harmonic_infrared_bands_[cm⁻¹,km/mol]": [[174, 17], [210, 38], [310, 5], [525, 198], [872, 135]], "atoms_Å": "Al 0.000 0.000 0.000; F 0.283 0.949 -1.301; Br 1.596 -0.252 1.519; Br -1.970 -1.001 0.195"}}, {"species": "HBr", "name": "hydrogen bromide", "formula": "HBr", "smiles": "Br", "spin": "singlet"}], "run_times": ["search over shapes, conformers and spins, with the learned potential OrbMol-v2, 4 runs (2 to 4 atoms): 10 to 21 s each on 4 vCPUs (AMD EPYC, Intel Xeon).", "PBE0-D3(BJ) relaxations and vibrations, in the DFT code, 4 runs (2 to 4 atoms): 4 to 179 s each on 4 vCPUs (AMD EPYC).", "single points in four functionals, with PBE0's charges and bond orders, in the DFT code, 5 runs (2 to 6 atoms): 9 to 68 s each on 4 vCPUs (AMD EPYC).", "CCSD(T) in a triple-zeta basis, and MP2 in a quadruple-zeta one, in the DFT code, 2 runs (4 atoms): 15 to 26 s each on 8 vCPUs (AMD EPYC).", "CCSD(T) in a triple-zeta basis, and MP2 in a quadruple-zeta one, in the DFT code, 2 runs (2 atoms): 3 s each on 4 vCPUs (AMD EPYC).", "search for the saddle point, with the learned potential OrbMol-v2 (6 atoms): 55 s on 4 vCPUs (AMD EPYC).", "PBE0-D3(BJ) saddle search and vibrations, in the DFT code (6 atoms): 399 s on 4 vCPUs (AMD EPYC).", "CCSD(T) in a triple-zeta basis, and MP2 in a quadruple-zeta one, in the DFT code (6 atoms): 54 s on 16 vCPUs (AMD EPYC)."]}